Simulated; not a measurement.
{"formula": "Pb2CdBr6", "space_group": "P-3", "property": "lattice thermal conductivity", "of": {"temperature_K": 300}, "method": {"name": "the phonons' Boltzmann equation with three-phonon, four-phonon and isotope scattering, and wave-like tunnelling between branches, on forces from r²SCAN+rVV10", "program": "The DFT code, phono3py 4.13 and FourPhonon 1.3, with our own scripts for the force constants", "known_error": "Our test against measurement left out runs that failed such a check."}, "notes": ["The crystal is taken as perfectly ordered, and any mixing of its elements on one kind of site, as in a solid solution, would usually lower the conductivity, and greatly if their masses differ widely.", "Wavevectors q are in the reciprocal axes of the conventional cell.", "The vibrations are calculated without spin–orbit coupling, which can shift them with such heavy atoms.", "The remaining notes are on the crystal's structure and ground state.", "Without spin–orbit coupling, the gap in r²SCAN+rVV10 of a halide of Tl or Pb is typically about 10% too narrow.", "With spin–orbit coupling a gap in r²SCAN+rVV10 is usually too narrow, so it needn't be nearer the real one than the gap without."], "caution": "Some of these results are doubtful; see the notes after them.", "values": {"conductivity_W_per_m_K": null}, "structure": {"cell": {"a": 7.454, "c": 5.845}, "sites": [["Pb", "2d", "1/3", "2/3", 0.0929], ["Cd", "1a", 0, 0, 0], ["Br", "6g", 0.0723, 0.3475, 0.7465]], "relaxed_in": "r²SCAN+rVV10", "starting_structure": "a calculated one, made by putting other elements into a structure from the Materials Project or the Crystallography Open Database and relaxing it with the learned potential PET-OMat"}, "ground_state": {"method": "r²SCAN+rVV10", "program": "dft", "energy_above_hull_meV_per_atom": 28, "magnetic_order": "none"}, "notes_on_the_results": {"notes": ["The conductivity isn't settled, since much of the heat would pass by tunnelling between modes, which this method overestimates in a crystal of weakly bound layers, chains or molecules.", "The solution itself came to 0.72 W/(m K), as a mean over directions. That and the figures below may be far off, and count as no values. The force constants were fitted to the forces in 158 randomly displaced supercells, with Born charges found by perturbation theory with r²SCAN.", "By direction, the solution came to 0.88 W/(m K) in the plane of a and b, and 0.38 along c. The lowest isn't settled, since much of it is tunnelling between modes, which this method overestimates across weakly bound layers or chains.", "The heat capacity is 1.30 MJ/(m³ K). In displacements as large as classical thermal motion's, the cubic forces are 25% of the harmonic ones. The strongest bonds set that figure, which says little of a loosely held atom. Over all the modes, most of which carry little heat, the phonons' widths are on average 6.5% of their frequencies. Four-phonon collisions make 10% of the scattering of those that carry the heat.", "Half of the heat is carried by phonons below 20 cm⁻¹, and nine tenths below 62, in a spectrum that reaches 158. Half is carried by free paths of over 13 nm, in modes that hold 1.4% of the heat capacity. Half is carried by phonons that are faster than 1.1 km/s, and half by those that live longer than 10 ps. These medians follow whichever modes still carry the heat, so more scattering can raise them.", "By frequency, in steps of 10 cm⁻¹ from zero, the shares of the heat are 16, 34, 22, 9, 6, 3, 1, 1, 2 and 2%, with 4% above 100. By branch, counted from the lowest at each wavevector, the first 6 carry 23, 29, 25, 2, 3 and 5%, and the other 21 together 13%.", "These are the 8 modes with the largest shares of the heat on this mesh of 1,053 wavevectors, each with its number of equivalent wavevectors, its frequency, speed and lifetime, and their joint share: branch 3 at q = (1/9, 0, 0), ×6, 15 cm⁻¹, 2.5 km/s, 28 ps, 5.4%; branch 2 at q = (0, 1/9, 1/13), ×6, 9 cm⁻¹, 1.6 km/s, 48 ps, 3.0%; branch 2 at q = (1/9, 0, 0), ×6, 9 cm⁻¹, 1.5 km/s, 41 ps, 2.7%; branch 3 at q = (1/9, 0, 1/13), ×6, 16 cm⁻¹, 2.4 km/s, 19 ps, 2.6%; branch 3 at q = (0, 1/9, 1/13), ×6, 17 cm⁻¹, 2.4 km/s, 19 ps, 2.6%; branch 2 at q = (1/9, 0, 1/13), ×6, 9 cm⁻¹, 1.6 km/s, 39 ps, 2.4%; branch 1 at q = (1/9, 0, 0), ×6, 5 cm⁻¹, 0.91 km/s, 65 ps, 1.6%; branch 1 at q = (1/9, 0, 1/13), ×6, 7 cm⁻¹, 1.1 km/s, 48 ps, 1.3%. The modes nearest Γ also stand for the longer waves that the mesh misses, so their shares, and those of the lowest frequencies, depend on the mesh.", "It would be 9% higher without four-phonon scattering, the same with one isotope of each element, and 1% lower by relaxation times, which treat every collision as resisting the flow. Tunnelling between modes gives 21% of it, or 0.15 W/(m K), which is left out of the shares of the heat above. Our own correction for the longest sound waves, which phono3py's mesh samples poorly, gives 8% of the conductivity. In grains of 100 nm, whose walls scatter every phonon, it is 0.61 W/(m K), or 85% as much. That includes 0.15 W/(m K) of tunnelling, which was calculated again with the walls' scattering added to the modes' widths. Of the heat in those grains, tunnelling aside, half is carried below 23 cm⁻¹ and nine tenths below 76, and the lowest three branches carry 72%. Tunnelling isn't calculated again for the mean values without four-phonon scattering and with one isotope of each element, but is held at 0.15 W/(m K).", "By the fitted force constants, the lowest optical mode at Γ is 37 cm⁻¹, moving the atoms mostly along c, with 80% of its kinetic energy on Pb and 20% on Br; and the lowest mode of the waves that double the cell, at A, is 19 cm⁻¹, moving the atoms mostly perpendicular to c, with 50% of its kinetic energy on Pb, 37% on Br and 13% on Cd. Under 40 cm⁻¹ the fit can be off by tens of cm⁻¹, and can hide a weak instability. A mode can be low because its atoms are heavy, so these shares needn't show which atom is held most loosely.", "At 300 K its phonons are strongly damped. Heat then also shifts their frequencies, which is left out, and can change the value by a third or more.", "A separate calculation of its harmonic spectrum, by frozen waves, found no imaginary mode at its own wavevectors.", "The remaining notes are on the crystal's structure and ground state.", "The crystal's relaxation moved far from the starting structure."]}, "run_times": {"this_property": ["Drawing of randomly displaced supercells: 1 s on 4 vCPUs (AMD EPYC).", "r²SCAN+rVV10 single point, 90 runs: from 13 s (27 atoms, 3 k-points) to 44 s (36 atoms, 4 k-points) on 4 vCPUs (Intel Xeon), summing to 39 min.", "r²SCAN+rVV10 single point, 72 runs: from 7 s (45 atoms, 6 k-points) to 38 s (45 atoms, 2×2×2 k-mesh) on 16 vCPUs, summing to 14 min.", "r²SCAN DFPT permittivity and Born charges with their ground state (9 atoms, 36 k-points, further k-points of its own for the field's response): 12 s on 16 vCPUs (Intel Xeon).", "phono3py and FourPhonon, phonon Boltzmann transport with three-phonon scattering and randomly sampled four-phonon processes, after a fit of force constants to given forces (9 atoms, 1,053 three-phonon q-points): 4.3 min on 16 vCPUs (AMD EPYC).", "Together these used 7.6 vCPU-hours."]}}